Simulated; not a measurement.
{"formula": "Ti4Co7Ge6", "space_group": "Im-3m", "property": "shifts of the vibrations at Γ with pressure", "method": {"name": "harmonic modes at Γ, from force constants by displacements in r²SCAN, in cells with 2% less and more volume, with the shape and atoms relaxed, in the same magnetic order", "program": "The DFT code, with our own scripts for the modes and their slopes", "known_error": "In our only test on a metal, Sb, the slope was nearly twice the measured one, while in 14 insulators without moments, half of 62 measured slopes, all under 10 cm⁻¹ per GPa, were met within 0.4."}, "notes": ["A Grüneisen parameter is −d ln ν/d ln V, and a slope is that times the frequency over the bulk modulus, both at zero pressure and 0 K.", "In our tests, two codes' Grüneisen parameters differed by up to 0.15 for lines above 170 cm⁻¹, and mostly by up to 0.4 for those from 90 to 150, and none under 90 was compared. For a line near 90 cm⁻¹ that pressure softens fast, they were −5.9 and −4.4.", "In our tests on 20 non-magnetic metals in r²SCAN, 1.5 times the k-points along each axis changed the highest line's Grüneisen parameter by 3% or less in 18, and by 10 and 14% in the other two.", "The magnetic order lowers the symmetry, and so splits some lines. Their means are given.", "The k-points can move a metal's low modes far: in our tests a denser mesh raised one by half in one metal, and made a large imaginary one real in another.", "The remaining notes are on the crystal's structure and ground state.", "r²SCAN puts the magnetic metals Cr, Fe and Co too low in energy beside many of their compounds, so one that has been made can seem unstable, most of all where that element is among its competing phases.", "r²SCAN can give a metal moments that are too large, or that the real one lacks, and can choose the wrong order."], "caution": "Some of these results are doubtful; see the notes after them.", "structure": {"cell": {"a": 7.613}, "sites": [["Ti", "8c", 0.25, 0.25, 0.25], ["Co", "2a", 0, 0, 0], ["Co", "12d", 0.25, 0, 0.5], ["Ge", "12e", 0.3117, 0, 0]], "relaxed_in": "r²SCAN", "starting_structure": "a calculated one from the Materials Project"}, "values": {"highest_mode_slope_cm-1_per_GPa": 3.3, "highest_mode_gruneisen_parameter": 1.69, "least_gruneisen_parameter_of_modes_from_50_cm-1": 0.8, "modes": [{"frequency_cm-1": 74, "symmetry": "T1u", "allowed_in": "infrared", "gruneisen_parameter": 1.8, "slope_cm-1_per_GPa": 0.8, "kinetic_energy_and_motion": "Ge 38%, Ti 38%, Co 25%"}, {"frequency_cm-1": 132, "symmetry": "T2u", "allowed_in": "neither Raman nor infrared", "gruneisen_parameter": 1.8, "slope_cm-1_per_GPa": 1.4, "kinetic_energy_and_motion": "Ge 53%, Ti 47%"}, {"frequency_cm-1": 139, "symmetry": "T1g", "allowed_in": "neither Raman nor infrared", "gruneisen_parameter": 0.8, "slope_cm-1_per_GPa": 0.7, "kinetic_energy_and_motion": "Co 62%, Ge 38%"}, {"frequency_cm-1": 171, "symmetry": "T2g", "allowed_in": "Raman", "gruneisen_parameter": 1.38, "slope_cm-1_per_GPa": 1.4, "kinetic_energy_and_motion": "Ge 52%, Co 48%"}, {"frequency_cm-1": 186, "symmetry": "A2u", "allowed_in": "neither Raman nor infrared", "gruneisen_parameter": 2.52, "slope_cm-1_per_GPa": 2.7, "kinetic_energy_and_motion": "Ti 100%"}, {"frequency_cm-1": 193, "symmetry": "T2u", "allowed_in": "neither Raman nor infrared", "gruneisen_parameter": 1.83, "slope_cm-1_per_GPa": 2.0, "kinetic_energy_and_motion": "Co 100%"}, {"frequency_cm-1": 196, "symmetry": "Eg", "allowed_in": "Raman", "gruneisen_parameter": 1.59, "slope_cm-1_per_GPa": 1.8, "kinetic_energy_and_motion": "Ge 76%, Co 24%"}, {"frequency_cm-1": 197, "symmetry": "T1u", "allowed_in": "infrared", "gruneisen_parameter": 2.2, "slope_cm-1_per_GPa": 2.5, "kinetic_energy_and_motion": "Ti 67%, Co 24%"}, {"frequency_cm-1": 210, "symmetry": "T1u", "allowed_in": "infrared", "gruneisen_parameter": 2.35, "slope_cm-1_per_GPa": 2.9, "kinetic_energy_and_motion": "Co 71%, Ti 20%"}, {"frequency_cm-1": 224, "symmetry": "Eu", "allowed_in": "neither Raman nor infrared", "gruneisen_parameter": 2.0, "slope_cm-1_per_GPa": 2.6, "kinetic_energy_and_motion": "Ti 100%"}, {"frequency_cm-1": 232, "symmetry": "T1g", "allowed_in": "neither Raman nor infrared", "gruneisen_parameter": 1.75, "slope_cm-1_per_GPa": 2.3, "kinetic_energy_and_motion": "Ge 62%, Co 38%; stretches Co–Ge"}, {"frequency_cm-1": 243, "symmetry": "T1u", "allowed_in": "infrared", "gruneisen_parameter": 1.8, "slope_cm-1_per_GPa": 2.5, "kinetic_energy_and_motion": "Ti 47%, Co 36%, Ge 16%"}, {"frequency_cm-1": 257, "symmetry": "A2g", "allowed_in": "neither Raman nor infrared", "gruneisen_parameter": 1.5, "slope_cm-1_per_GPa": 2.2, "kinetic_energy_and_motion": "Co 100%; stretches Co–Ge"}, {"frequency_cm-1": 258, "symmetry": "A1g", "allowed_in": "Raman", "gruneisen_parameter": 1.66, "slope_cm-1_per_GPa": 2.5, "kinetic_energy_and_motion": "Ge 100%; stretches Co–Ge"}, {"frequency_cm-1": 262, "symmetry": "T2g", "allowed_in": "Raman", "gruneisen_parameter": 1.73, "slope_cm-1_per_GPa": 2.6, "kinetic_energy_and_motion": "Co 52%, Ge 48%; stretches Co–Ge"}, {"frequency_cm-1": 270, "symmetry": "T1u", "allowed_in": "infrared", "gruneisen_parameter": 2.07, "slope_cm-1_per_GPa": 3.2, "kinetic_energy_and_motion": "Ge 54%, Co 45%; stretches Co–Ge"}, {"frequency_cm-1": 280, "symmetry": "T2u", "allowed_in": "neither Raman nor infrared", "gruneisen_parameter": 1.9, "slope_cm-1_per_GPa": 3.1, "kinetic_energy_and_motion": "Ti 53%, Ge 47%"}, {"frequency_cm-1": 324, "symmetry": "T1u", "allowed_in": "infrared", "gruneisen_parameter": 1.71, "slope_cm-1_per_GPa": 3.2, "kinetic_energy_and_motion": "Co 60%, Ge 32%; stretches Co–Ge"}, {"frequency_cm-1": 333, "symmetry": "Eg", "allowed_in": "Raman", "gruneisen_parameter": 1.69, "slope_cm-1_per_GPa": 3.3, "kinetic_energy_and_motion": "Co 76%, Ge 24%; stretches Co–Ge"}], "bulk_modulus_GPa": 173}, "ground_state": {"method": "r²SCAN", "program": "dft", "energy_above_hull_meV_per_atom": 30, "magnetic_order": "ferrimagnetic"}, "notes_on_the_results": {"notes": ["If it's really a metal, free electrons largely hide the infrared lines.", "A separate calculation of its harmonic spectrum, by frozen waves, found no imaginary mode at its own wavevectors.", "The remaining notes are on the crystal's structure and ground state.", "In its magnetic order, a distortion strains the crystal by up to 0.3% and shifts atoms by up to 0.02 Å, which is averaged out in the structure that is given."]}, "run_times": {"this_property": ["r²SCAN relaxation in a fixed cell, 6 runs (17 atoms, 500 k-points, spin-polarised): from 54 s (1 step) to 3.0 min (3 steps) on 16 vCPUs, summing to 13 min.", "r²SCAN finite-difference Γ-point phonons with their ground state, 3 runs (17 atoms, 500 k-points, spin-polarised): 2.1 to 2.5 h each on 16 vCPUs (AMD EPYC), summing to 7.0 h.", "Together these used 115 vCPU-hours."]}}